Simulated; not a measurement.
{"formula": "VNi2Pt5", "space_group": "Pbam", "property": "magnetic ground state among collinear orders", "method": {"name": "r²SCAN", "program": "dft", "known_error": "On metals of V to Ni other than oxides and halides in our tests, it told rightly whether a magnet has a net moment or is an antiferromagnet in 82 of 96, made strong magnets' net moments 14% too large on average, and gave moments to 13 of 22 that have no magnetic order. Its competing phases and elements may have used any of our builds. Put on one zero, their energies agreed within 0.13 meV per atom in nine of ten, but about one magnetic run in fifty ended in another state."}, "notes": ["The moments are spins alone, and a site's is that within a sphere whose radius is about 0.4 of its atom's shortest bond.", "A label such as Pt1 counts that element's sites, in the structure's order.", "The values with spin–orbit coupling rest on a further run, with no atom moved and the spins started along c. All the others leave it out.", "Moments that are too large can reverse the polarisation's sign, as they do in iron.", "In our tests r²SCAN made most magnetic metals' net moments too large, a few by over half. A weak moment can be several times too large, and even a large one may not be real."], "caution": "Some of these results are doubtful; see the notes after them.", "values": {"magnetic_order": "ferrimagnetic", "kind_of_order_is_decided_in_this_method": false, "net_moment_μB_per_formula_unit": 0.81, "magnetisation_T": 0.085, "site_moments_μB": {"V": -1.03, "Ni": 0.71, "Pt1": 0.17, "Pt2": 0.14, "Pt3": 0.13}, "spin_polarisation_at_fermi_level_percent": -52, "with_spin_orbit": {"sizes_of_spin_moments_μB": {"V": 0.99, "Ni": 0.66, "Pt": 0.13}, "net_spin_moment_μB_per_formula_unit": 0.7}, "without_it_on_the_same_k_points": {"sizes_of_spin_moments_μB": {"V": 1.05, "Ni": 0.72, "Pt": 0.15}, "net_spin_moment_μB_per_formula_unit": 0.84}, "list_of_orders": [{"order": "the ground state's order (spins opposed in all of the Ni–V pairs at 2.72 Å, none of the Ni–Ni pairs at 3.83 Å and none of the V–V pairs at 6.04 Å)", "energy_meV_per_magnetic_atom": -8.4}, {"order": "spins opposed in half of the Ni–V pairs at 2.72 Å, all of the Ni–Ni pairs at 3.83 Å and none of the V–V pairs at 6.04 Å (0.6 μB on V)", "energy_meV_per_magnetic_atom": -7.3}, {"order": "spins opposed in half of the Ni–V pairs at 2.72 Å, all of the Ni–Ni pairs at 3.83 Å and all of the V–V pairs at 6.04 Å (0.6 μB on V)", "energy_meV_per_magnetic_atom": -6.9}, {"order": "parallel spins (0.6 μB on V)", "energy_meV_per_magnetic_atom": 0}]}, "structure": {"cell": {"a": 5.379, "b": 10.796, "c": 3.838}, "sites": [["V", "2a", 0, 0, 0], ["Ni", "4h", 0.2408, 0.3756, 0.5], ["Pt", "2c", 0, 0.5, 0], ["Pt", "4g", 0.0197, 0.7599, 0], ["Pt", "4h", 0.2363, 0.1169, 0.5]], "relaxed_in": "r²SCAN", "starting_structure": "a calculated one from the Alexandria database"}, "ground_state": {"method": "r²SCAN", "program": "dft", "energy_above_hull_meV_per_atom": 41}, "notes_on_the_results": {"notes": ["By their coarse meshes of k-points, the list's energies can be several meV off.", "The polarisation is averaged over about 0.1 eV, and is negative since it favours the minority spin.", "The magnetic order is undecided, since the lowest states are too close to rank with confidence. One of them has opposed spins and no net moment, and the values are for another. Spins are opposed in all of the Ni–V pairs at 2.73 Å and in none of the Ni–Ni pairs at 3.73 Å.", "This is the lowest state found from 26 collinear starts. The list's distances and energies, per V or Ni atom, are from rougher runs with fewer k-points, on the structure relaxed from parallel spins. With the two compared states relaxed and with the full k-points, this state lies 9.5 meV per V or Ni atom below parallel spins. The list leaves out further states, from −0.2 up."]}}